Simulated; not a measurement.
{"formula": "Sc8RuSn2", "space_group": "Immm", "property": "plasma frequency and Fermi velocity", "method": {"name": "r²SCAN", "program": "The DFT code and BoltzTraP2 26.3.1", "known_error": "In our tests on 28 metals, its plasma frequencies missed the measured ones by 13% in the median and were mostly too high, most of all in the magnets Fe and FeSn, at 1.7 and 2.6 times the measured."}, "notes": ["BoltzTraP2 interpolated the bands from 980 irreducible k-points. The sums over the Fermi surface are at 300 K, without spin–orbit coupling. The plasma frequency is Drude's, unscreened. All electrons are taken to have one mean free path λ, which isn't calculated. Correlations that make electrons heavier are left out.", "These are the figures of the magnetic order that is given, and can change much with that order.", "The remaining notes are on the crystal's structure and ground state.", "r²SCAN can give a metal moments that are too large, or that the real one lacks, and can choose the wrong order."], "values": {"plasma_frequency_eV": 2.23, "rms_fermi_velocity_1e5_m_per_s": 2.38, "resistivity_times_mean_free_path_1e-16_ohm_m2": 25.8, "lowest_plasma_frequency_eV": 1.88, "highest_plasma_frequency_eV": 2.73, "resistivity_times_mean_free_path_along_best_axis_1e-16_ohm_m2": 18.1, "resistivity_times_mean_free_path_along_worst_axis_1e-16_ohm_m2": 35.4, "spin_polarisation_of_current_percent": 11}, "structure": {"cell": {"a": 5.081, "b": 6.543, "c": 14.74}, "sites": [["Sc", "4g", 0, 0.2468, 0], ["Sc", "4i", 0, 0, 0.1858], ["Sc", "8l", 0, 0.2416, 0.3714], ["Ru", "2b", 0, 0.5, 0.5], ["Sn", "4j", 0.5, 0, 0.3143]], "relaxed_in": "r²SCAN", "starting_structure": "a calculated one from the Alexandria database"}, "ground_state": {"method": "r²SCAN", "program": "dft", "energy_above_hull_meV_per_atom": 41, "magnetic_order": "ferromagnetic"}, "notes_on_the_results": {"notes": ["The plasma frequency is 2.73 eV along b, 2.00 along a and 1.88 along c, with a root mean square of 2.23.", "The resistivity times λ is 18.1 × 10⁻¹⁶ Ω m² along b, 30.4 along a and 35.4 along c, with a harmonic mean of 25.8.", "The mean plasma frequency is 1.67 eV for the majority spin and 1.49 eV for the minority spin, which add in squares. In these sums the two spins have 0.52 and 0.23 states per eV and atom, with root-mean-square velocities of 2.12 and 2.87 × 10⁵ m/s. With one relaxation time, the current's spin polarisation is 11%, in favour of the majority spin."]}, "run_times": {"this_property": ["r²SCAN single point with band energies, 8 runs (11 atoms, 480 k-points, spin-polarised): from 32 s (bands at 162 k-points) to 56 s (bands at 320 k-points) on 16 vCPUs, summing to 6.0 min.", "BoltzTraP2, band interpolation and Boltzmann transport, 4 runs (11 atoms): from 4 s (15 bands, 65 irreducible k-points) to 8 s (16 bands, 980 irreducible k-points) on 4 vCPUs (AMD EPYC), summing to 20 s.", "Together these used 97 vCPU-minutes."]}}